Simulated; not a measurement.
{"formula": "Ba4Zr3O10", "space_group": "I4/mmm", "property": "lattice thermal conductivity", "of": {"temperature_K": 300}, "method": {"name": "the phonons' Boltzmann equation with three-phonon, four-phonon and isotope scattering, and wave-like tunnelling between branches, on forces from r²SCAN", "program": "The DFT code, phono3py 4.13 and FourPhonon 1.3, with our own scripts for the force constants", "known_error": "In our test of r²SCAN near 300 K on 7 crystals with such strongly damped phonons, it was typically a factor of 1.4 from the measured value, and mostly too low."}, "notes": ["The crystal is taken as perfectly ordered, and any mixing of its elements on one kind of site, as in a solid solution, would usually lower the conductivity, and greatly if their masses differ widely.", "The conductivity is a mean over directions, for the perfect lattice as it is at 0 K, whether or not that survives to this temperature.", "The force constants were fitted to the forces in 68 randomly displaced supercells, with Born charges found by perturbation theory with r²SCAN.", "The strongest bonds set the cubic forces' share, which says little of a loosely held atom.", "The carriers' medians are weighted by the heat that each mode carries, and that of the free path needn't be the product of the other two. These medians follow whichever modes still carry the heat, so more scattering can raise them.", "Branches are counted from the lowest at each wavevector.", "The phonons' mesh has 486 wavevectors, and a listed mode's share of the heat is that of all its equivalent wavevectors together. The modes nearest Γ also stand for the longer waves that the mesh misses, so their shares, and those of the lowest frequencies, depend on the mesh. The four-phonon rates are sampled at random, so the lifetime and share of a mode that is scattered mostly that way can be far off.", "Tunnelling between branches is in the conductivity, and is left out of the shares of the heat and of the medians.", "The grains' walls are taken to scatter every phonon. The values by axis within one grain have the bulk crystal's tunnelling.", "An element's sites are numbered in the order in which the structure lists them.", "Wavevectors q are in the reciprocal axes of the conventional cell.", "The remaining notes are on the crystal's structure and ground state.", "The gap in r²SCAN is typically 20 to 30% too narrow, by our tests."], "caution": "Some of these results are doubtful; see the notes after them.", "structure": {"cell": {"a": 4.204, "c": 30.258}, "sites": [["Ba", "4e", 0, 0, 0.2963], ["Ba", "4e", 0, 0, 0.4311], ["Zr", "2a", 0, 0, 0], ["Zr", "4e", 0, 0, 0.1399], ["O", "4c", 0, 0.5, 0], ["O", "4e", 0, 0, 0.0695], ["O", "4e", 0, 0, 0.2089], ["O", "8g", 0, 0.5, 0.139]], "relaxed_in": "r²SCAN", "starting_structure": "a calculated one from the Alexandria database"}, "values": {"conductivity_W_per_m_K": 3.0, "conductivity_by_axis_W_per_m_K": {"a": 3.5, "b": 3.5, "c": 2.0}, "isotopically_pure_conductivity_W_per_m_K": 3.0, "conductivity_in_100_nm_grains_W_per_m_K": 2.6, "conductivity_by_axis_within_one_100_nm_grain_W_per_m_K": {"a": 3.2, "b": 3.2, "c": 1.5}, "frequency_below_which_heat_is_carried_in_100_nm_grains_cm-1": {"50%": 136, "90%": 309}, "percent_of_heat_by_the_lowest_three_branches_in_100_nm_grains": 26, "lattice_thermal_diffusivity_mm2_per_s": 1.4, "isochoric_heat_capacity_MJ_per_m3_K": 2.23, "heat_carriers": {"median_free_path_nm": 2.9, "median_speed_km_per_s": 3.0, "median_lifetime_ps": 1.1, "percent_of_heat_capacity_that_carries_half_the_heat": 4.6}, "frequency_below_which_heat_is_carried_cm-1": {"50%": 102, "90%": 305}, "percent_of_heat_by_frequency_cm-1": {"0 to 50": 25, "50 to 100": 23, "100 to 150": 11, "150 to 200": 7, "200 to 250": 10, "250 to 300": 12, "300 to 350": 7, "over 350": 5}, "percent_of_heat_by_branch": {"1": 13, "2": 12, "3": 8, "4": 7, "5": 3, "6": 1, "7 to 51": 56}, "modes_that_carry_the_most_heat": [{"branch": 4, "at": "q = (1/9, 0, 1/3)", "equivalent_wavevectors": 8, "frequency_cm-1": 58, "speed_km_per_s": 5.3, "lifetime_ps": 8.0, "percent_of_heat": 4.7}, {"branch": 3, "at": "q = (0, 0, 1/3)", "equivalent_wavevectors": 2, "frequency_cm-1": 23, "speed_km_per_s": 6.2, "lifetime_ps": 53, "percent_of_heat": 3.5}, {"branch": 3, "at": "q = (1/9, 0, 0)", "equivalent_wavevectors": 4, "frequency_cm-1": 55, "speed_km_per_s": 5.3, "lifetime_ps": 7.9, "percent_of_heat": 2.7}, {"branch": 2, "at": "q = (1/9, 0, 1/3)", "equivalent_wavevectors": 8, "frequency_cm-1": 32, "speed_km_per_s": 3.1, "lifetime_ps": 13, "percent_of_heat": 2.5}, {"branch": 1, "at": "q = (1/9, 0, 1/3)", "equivalent_wavevectors": 8, "frequency_cm-1": 32, "speed_km_per_s": 3.2, "lifetime_ps": 11, "percent_of_heat": 2.3}, {"branch": 1, "at": "q = (1/9, 0, 0)", "equivalent_wavevectors": 4, "frequency_cm-1": 28, "speed_km_per_s": 3.2, "lifetime_ps": 17, "percent_of_heat": 2.1}, {"branch": 1, "at": "q = (0, 0, 1/3)", "equivalent_wavevectors": 2, "frequency_cm-1": 12, "speed_km_per_s": 3.1, "lifetime_ps": 110, "percent_of_heat": 1.9}, {"branch": 2, "at": "q = (0, 0, 1/3)", "equivalent_wavevectors": 2, "frequency_cm-1": 12, "speed_km_per_s": 3.1, "lifetime_ps": 110, "percent_of_heat": 1.9}], "heat_capacity_weighted_anharmonic_linewidth_percent_of_frequency": 4.7, "cubic_forces_at_classical_thermal_displacements_percent_of_harmonic": 15, "four_phonon_percent_of_heat_carrying_phonons_scattering": 21, "tunnelling_percent_of_conductivity": 18}, "ground_state": {"method": "r²SCAN", "program": "dft", "energy_above_hull_meV_per_atom": 0, "magnetic_order": "none"}, "notes_on_the_results": {"notes": ["The conductivity would be 27% higher without four-phonon scattering, and 2% lower in the relaxation-time approximation.", "Our own correction for the longest sound waves, which phono3py's mesh samples poorly, gives 4% of the conductivity.", "Tunnelling isn't calculated again for the mean values without four-phonon scattering, with one isotope of each element and in grains, but is held at 0.56 W/(m K).", "By the fitted force constants, the lowest optical mode at Γ is 56 cm⁻¹, moving the atoms mostly perpendicular to c, with 68% of its kinetic energy on Ba (42% on Ba1 and 26% on Ba2) and 23% on Zr (23% on Zr2); and the lowest mode of the waves that double the cell, at q = (1/2, 1/2, 0), is 8 cm⁻¹, with 91% of its kinetic energy on O (27% on O2 and 26% on O3). Under 40 cm⁻¹ the fit can be off by tens of cm⁻¹, and can hide a weak instability. But a separate calculation by frozen waves gave 29 cm⁻¹ for the lowest mode of the waves that double the cell. So at least one of the two calculations is off there, and the conductivity may be too.", "At 300 K its phonons are strongly damped. Heat then also shifts their frequencies, which is left out, and can change the value by a third or more.", "A separate calculation of its harmonic spectrum, by frozen waves, found no imaginary mode at its own wavevectors."]}, "run_times": {"this_property": ["Drawing of randomly displaced supercells: 2 s on 4 vCPUs (AMD EPYC).", "r²SCAN single point, 40 runs: from 8 s (68 atoms, 4 k-points) to 22 s (85 atoms, 2×2×2 k-mesh) on 16 vCPUs (AMD EPYC), summing to 7.8 min.", "r²SCAN single point, 32 runs: from 13 s (51 atoms, 3 k-points) to 40 s (85 atoms, 2 k-points) on 4 vCPUs, summing to 10 min.", "r²SCAN DFPT permittivity and Born charges with their ground state (17 atoms, 49 k-points, further k-points of its own for the field's response): 11 s on 16 vCPUs (AMD EPYC).", "phono3py and FourPhonon, phonon Boltzmann transport with three-phonon scattering and randomly sampled four-phonon processes, after a fit of force constants to given forces (17 atoms, 486 three-phonon q-points): 5.8 min on 16 vCPUs (AMD EPYC).", "Together these used 4.4 vCPU-hours."]}}